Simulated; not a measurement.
{"formula": "Hf2AlB6", "space_group": "P6/mmm", "property": "electric field gradients and quadrupole couplings", "method": {"name": "r²SCAN", "program": "dft", "known_error": "In our tests on 74 crystals, 83 quadrupole couplings of various elements lay typically 10% from the measured ones, and within 25% four times in five, though small ones can be far off."}, "notes": ["The gradients are for atoms at rest. Vzz is the tensor's principal value of largest size. A coupling is the size of eQVzz/h, for the isotope's tabulated quadrupole moment Q (Stone, IAEA, INDC(NDS)-0833, 2021).", "Spin–orbit coupling is left out, which can move the gradients at and beside Hf. In our tests it moved some heavy elements' by next to nothing, and Bi's in Bi₂Se₃ by over half."], "caution": "Some of these results are doubtful; see the notes after them.", "structure": {"cell": {"a": 5.353, "c": 3.419}, "sites": [["Hf", "2c", "1/3", "2/3", 0], ["Al", "1a", 0, 0, 0], ["B", "6k", 0.3299, 0, 0.5]], "relaxed_in": "r²SCAN", "starting_structure": "a calculated one from the Alexandria database"}, "values": {"sites": {"Hf": {"Vzz_1e21_V_per_m2": 6.68, "asymmetry": 0.0, "isotope": "177Hf", "quadrupole_coupling_size_MHz": 544, "highest_NQR_line_MHz": 117}, "Al": {"Vzz_1e21_V_per_m2": 0.99, "asymmetry": 0.0, "Vzz_axis": "along c", "isotope": "27Al", "quadrupole_coupling_size_MHz": 3.5, "highest_NQR_line_MHz": 1.05}, "B": {"Vzz_1e21_V_per_m2": -0.49, "asymmetry": 0.93, "isotope": "11B", "quadrupole_coupling_size_MHz": 0.477, "highest_NQR_line_MHz": 0.27}}}, "ground_state": {"method": "r²SCAN", "program": "dft", "energy_above_hull_meV_per_atom": 75, "magnetic_order": "none"}, "notes_on_the_results": {"notes": ["By Löwdin's projections, Al's p orbital along the axis of Vzz holds 0.42 electrons, and the two across it 0.51 each on average. These counts move charge from anions to cations, so they compare only between sites with like neighbours, and to about 0.03 electron. In our tests an imbalance of under 0.2 electron followed the gradient poorly.", "At Hf and B, a coarser mesh of k-points may change the gradient by up to a quarter, or by 0.04 × 10²¹ V/m² where it is small.", "Where the asymmetry is near 1, Vzz's sign and axis say little."]}, "run_times": {"this_property": ["r²SCAN single point with electric field gradients (9 atoms, 5,400 k-points): 8 s on 16 vCPUs (Intel Xeon).", "r²SCAN single point with electric field gradients (9 atoms, 2,736 k-points): 26 s on 4 vCPUs (Intel Xeon).", "r²SCAN single point (9 atoms, 1,215 k-points): 21 s on 4 vCPUs (Intel Xeon).", "Together these used 5.3 vCPU-minutes."]}}